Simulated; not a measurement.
{"series": "Interstitial He at the perfect 60° dislocation (glide set) in diamond-cubic elements", "what_changes": "the host", "about": "These values are gathered from the members' own records, and the series may have further members that aren't given here. A pair of members is compared in the methods that have both. The methods disagree on it if two put it in opposite orders, each by more than any stated margin, and it's otherwise too close to tell if one is within that margin. Signs are counted likewise. A percentage is null where the mean size is within the margin. Agreement between methods doesn't show that they're right.", "quantities": [{"quantity": "the binding energy at the best place found, with the Fermi level at mid-gap unless a note says otherwise, in eV (positive for attraction)", "methods_and_checks": ["Plane-wave PAW DFT, on periodic arrays of dislocations 1 to 4 nm apart. r²SCAN relaxed the structures, and the other methods are single points. This kind of calculation missed its small check against measurements. In Si, r²SCAN binds neutral O 44% and neutral B 90% more strongly than measured, and neutral Au 53% more weakly, though measurements average over sites. A weaker check of sites, mostly against images of nitride alloys, passed with 9 of 10: in eight cases in GaN, AlN and diamond (four from one experiment) r²SCAN puts the solute on the observed side of the core, as its size alone would, and in GaN it picks the dislocation that gathers more Al, but not the one that gathers more Mg. Binding energies in other hosts, and the charge levels, are unchecked."], "members": [{"member": "diamond", "r²SCAN": 3.87, "HSE06": 3.8, "dielectric-dependent r²SCAN hybrid": 3.89}, {"member": "Si", "note": "In r²SCAN the clean cell would itself take up charge at that Fermi level, so the neutral line isn't the true reference there.", "r²SCAN": 0.8, "HSE06": 0.76, "dielectric-dependent r²SCAN hybrid": 0.8}], "agreement": {"margin": 0.03, "all methods": {"on_each_member's_sign": {"agree": 2, "disagree": 0}, "on_each_pair's_order": {"agree": 1, "disagree": 0}}, "HSE06 against r²SCAN": {"on_each_member's_sign": {"agree": 2, "disagree": 0}, "on_each_pair's_order": {"agree": 1, "disagree": 0}, "mean_difference": -0.055, "mean_absolute_difference_as_percent_of_the_mean_size": 2.4, "mean_absolute_difference_in_changes_between_members_as_percent_of_their_mean_size": 1.0}, "dielectric-dependent r²SCAN hybrid against r²SCAN": {"on_each_member's_sign": {"agree": 2, "disagree": 0}, "on_each_pair's_order": {"agree": 1, "disagree": 0}, "mean_difference": 0.01, "mean_absolute_difference_as_percent_of_the_mean_size": 0.4, "mean_absolute_difference_in_changes_between_members_as_percent_of_their_mean_size": 0.7}}}]}